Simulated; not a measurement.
{"stack_from_the_bottom_up": "WSi2(110) | about 7.5 F atoms per nm² | WSi2(110)", "subject": "The electrical resistance and the adhesion of a join that holds foreign atoms, such as an etch, a precursor or the air leaves, as at the floor of a via in a chip's wiring.", "series": ["Conductors on both sides of about 7.5 F atoms per nm² (what changes is the conductor)", "About 7.5 foreign atoms per nm² between two crystals of WSi2(110) (what changes is their element)"], "method": {"structure": "Plane-wave PAW r²SCAN in our DFT code, at 0 K, with a smooth cutoff centred on 570 eV and no spin–orbit coupling. The slab has 119 atoms and 71 Å², with vacuum beyond it and a dipole correction. Its crystals share one plane lattice, at which each bulk was relaxed along the normal. Each lead's outer planes keep that bulk's spacing, and the upper ones move as one block. The rest was relaxed with 12 k-points in the plane and 0.2 eV of Gaussian smearing, without spin.", "search": "The learned potentials PET-MAD-XS and PET-MAD proposed forms, in 2,925 relaxations and short anneals. Those varied each crystal's translation and twin, the foreign atoms' places, those of a compound's unlike atoms, and the number of each lead's atoms at its face (by whole formula units), which come from or go to its bulk. The first, independent searches ended 0.13, 0.19, 0.19 and 0.19 J/m² over PET-MAD's lowest, and others went on from their forms, so a lower one may well exist. r²SCAN relaxed 15 forms, and a further search followed. It started from the given form of the same residue in MoSi2, scaled and with this conductor's atoms. Searches like the first went on from there, for 360 relaxations and anneals. r²SCAN relaxed 9 new forms, and the lowest of all that kept both leads' crystals whole is given. The first searches missed it, so a lower one may well exist. The faces, their orientation and the repeat were chosen, and the foreign atoms were kept at the join and from forming a gas's molecules, so their loss wasn't tried.", "resistance": "Landauer transmission at zero bias between two semi-infinite perfect crystals, from plane-wave PAW DFT in our DFT code, in r²SCAN, PBEsol, LAK (the meta-GGA of Lebeda, Aschebrock and Kümmel) and PBEsol+SOC (with spin–orbit coupling), all on one structure. The junction's potential comes from a slab of 239 atoms, with about 15 Å or more of each crystal, k-points that span 38 Å or more, a Gaussian smearing of 0.1 eV and no search for lower electronic states. Each crystal's potential comes from a bulk run of its own. The plane waves fade out smoothly around 570 eV in r²SCAN, 510 eV in PBEsol, 570 eV in LAK and 510 eV in PBEsol+SOC. The conductance per area, G, is averaged over the electrons' energies at 300 K, with the atoms at rest, and is summed over 808 inequivalent k-points in r²SCAN, which the program refined. With G₁ and G₂ the perfect crystals' ballistic conductances, the specific resistance is 1/G − (1/G₁ + 1/G₂)/2, a formula that takes the arriving electrons' directions to be randomised. 1 fΩ m² is 10⁻¹⁵ Ω m².", "adhesion": "The work of separation is the least that was found for a cut at the join, with the foreign atoms free to take any place on either face, so a fast crack may need more. The leads' atoms only relax after each such move, though that can rebuild a face. None comes from or goes to the bulk on parting, so the faces keep any vacancies of the join. The potentials relaxed 996 partings, and r²SCAN their best 6. Those came from two independent searches, whose works differed by 0.04 J/m² (1.9%). They tried other places for the foreign atoms only in cuts that ran among them or within about a plane of the nearest, though then from any depth, and only relaxed the other cuts. Each half keeps the stack's plane lattice, and was shaken and relaxed by r²SCAN, with no other search for reconstructions. The energies are single points with 28 k-points and 0.15 eV of smearing, extrapolated to none, each with a search for lower electronic states, which tries other magnetic orders in r²SCAN only. PBEsol and RPBE use r²SCAN's structures, scaled evenly to their own mean volume of the two leads."}, "checks_and_errors": {"resistance": "This method missed its lab check. On sharp joins of 27 pairs of elemental metals, the main method differed from the resistances measured in cold, mostly sputtered multilayers by a factor of 1.8 on average, with 16 too high, and several off by over threefold. A magnet counted by a quarter of the sum of its two spins' resistances. Without the 4 pairs that mix most in those samples the mean factor was 1.6. Where two pairs' measurements differ by over 75%, it ordered them rightly 83% of the time. Through a layer of h-BN it was many orders of magnitude under the one measurement, whose transferred sheet may not have been in clean contact. We found no usable measurement for a conducting liner, a residue or a compound's join. As a second code, SIESTA with TBtrans repeated 88 of our smaller junctions in PBEsol, on the same structures and by the same formula. Of those, 53 had a liner or residue, and 81 were drawn at random. It gave no result on 2 more. It hadn't finished 2 more. Our DFT code's whole resistance differed from SIESTA's by a median 1.9%, and by at most 17%.", "adhesion": "Works of adhesion missed our lab check, on 12 similar pairs, nearly all with Cu. Clean cells at 0 K differed from the measurements, most of which were made hot, by 99% of their size on average (10 too high).", "our_tests_of_these_stacks": "In 12 stacks, longer leads with refined k-points moved the resistance by under 4%, but by 9% through graphene. In eight, denser k-points moved the work by under 1%. The structure is far less sure. Nearly tied forms have differed twofold in resistance. In ten such joins a repeat of 1.6 to 2 times the area, with nearly the same amount, changed the resistance by a median 11% and by up to 33%. It changed the work by a median 11% and by up to 43%, except that the weakest join's doubled. Those changes include any misses of the searches. In 12 drawn at random, a search of twice the effort from another seed ended over 0.01 J/m² lower twice and higher twice, by up to 0.09 J/m² (about 4% of a typical work). ", "limits": "A join with foreign atoms is in the lowest form that was found with the conductors' faces free to rearrange, and not as a process would leave it. Leads of one conductor are aligned or twinned, so their clean join has no ordinary grain boundary and little or no resistance, whereas two conductors' has its own. The repeat is too small for wide islands. Semilocal functionals can make an oxide or a halide conduct too well."}, "layers_in_r²SCAN": {"lower WSi2": {"crystal": "C11b", "surface_cells": 4, "principal_strains_in_the_plane_percent": [0.0, 0.0], "strain_along_the_normal_percent": 0.0}, "F": {"atoms": {"F": 5}, "atoms_per_nm2": 7.1, "range_of_their_heights_A": 2.7}, "upper WSi2": {"crystal": "C11b", "surface_cells": 4, "principal_strains_in_the_plane_percent": [0.0, 0.0], "strain_along_the_normal_percent": 0.0, "least_angle_between_its_closest_rows_and_those_of_the_crystal_below_deg": 0}, "the_conductor's_atoms_at_the_join_beyond_two_perfect_faces": -6}, "resistance": {"by_method": {"r²SCAN": {"specific_resistance_fOhm_m2": 10.1, "conductance_per_fOhm_m2": 0.05657, "perfect_crystal's_ballistic_conductance_per_fOhm_m2": 0.132, "percent_of_channels_reflected": 57.1, "program's_estimate_of_the_k_sum's_error_in_the_conductance_percent": 0.9}, "PBEsol": {"specific_resistance_fOhm_m2": 9.8, "conductance_per_fOhm_m2": 0.05854, "perfect_crystal's_ballistic_conductance_per_fOhm_m2": 0.137, "percent_of_channels_reflected": 57.4, "program's_estimate_of_the_k_sum's_error_in_the_conductance_percent": 1.0}, "LAK": {"specific_resistance_fOhm_m2": 10.1, "conductance_per_fOhm_m2": 0.0561, "perfect_crystal's_ballistic_conductance_per_fOhm_m2": 0.129, "percent_of_channels_reflected": 56.5, "program's_estimate_of_the_k_sum's_error_in_the_conductance_percent": 1.0}, "PBEsol+SOC": {"specific_resistance_fOhm_m2": 10.7, "conductance_per_fOhm_m2": 0.05477, "perfect_crystal's_ballistic_conductance_per_fOhm_m2": 0.133, "percent_of_channels_reflected": 58.8, "change_in_the_resistance_on_every_other_k_point_percent": -1.7}}, "range_across_methods_as_percent_of_their_mean": 9.2, "what_it_adds_to_a_via_of_10_by_10_nm_in_r²SCAN_ohm": 101}, "adhesion": {"the weakest cut": {"work_of_separation_J_m2": {"r²SCAN": 2.2, "PBEsol": 2.39, "RPBE": 1.5}, "F_atoms_on_each_half": {"lower": 3, "upper": 2}, "outer_layers_of_each_relaxed_half_ending_at_its_face": {"lower": "8 Si + 4 W / 5 Si + 3 W / 3 F", "upper": "8 Si + 4 W / 7 Si + 3 W / 2 F"}, "work_functions_of_the_parted_faces_in_r²SCAN_eV": {"lower half": 5.79, "upper half": 4.85}}}, "other_low_forms": [{"r²SCAN_energy_over_the_given_form_J_m2": 0.038, "r²SCAN_specific_resistance_fOhm_m2": 14.0, "doubts": ["Some of these results are doubtful; see the notes after them."], "notes_on_the_results": {"doubts": ["In r²SCAN: a crystal has few channels. "]}}, {"r²SCAN_energy_over_the_given_form_J_m2": 0.08, "r²SCAN_specific_resistance_fOhm_m2": 18.6, "doubts": ["Some of these results are doubtful; see the notes after them."], "notes_on_the_results": {"doubts": ["In r²SCAN: a crystal has few channels. "]}}], "with_copper_for_comparison": {"Cu(111) | about 7.5 F atoms per nm² | Cu(111)": {"specific_resistance_fOhm_m2": {"r²SCAN": 1.11, "PBEsol": 1.05, "LAK": 1.14}, "work_of_separation_J_m2": {"r²SCAN": 1.47, "PBEsol": 1.47, "RPBE": 0.62}, "notes": ["On parting, 1 Cu of the leads moved by over 1 Å (up to 2.7), and the work includes whatever that rebuilding gains."]}}, "bonds_and_charges_in_r²SCAN": {"F": {"its_atoms": {"F": {"atoms": 5, "mean_bader_charge_e": -0.82}}, "their_neighbours": {"F-F": {"shortest_A": 2.39}, "F-Si": {"shortest_A": 1.61, "within_2.02_A": {"for_each_atom": 0.6, "mean_A": 1.61}}, "F-W": {"shortest_A": 2.08, "within_2.42_A": {"for_each_atom": 0.8, "mean_A": 2.11}}}, "the_leads'_atoms_within_its_range_of_heights": {"Si": {"atoms": 12, "mean_bader_charge_e": 0.16}, "W": {"atoms": 6, "mean_bader_charge_e": 0.19}}, "the_leads'_atoms_that_it_touches_beyond_that_range": {"W": {"atoms": 2, "mean_bader_charge_e": 0.48}}}, "the leads' deeper relaxed planes": {"lower WSi2": {"Si": {"atoms": 16, "mean_bader_charge_e": -0.04}, "W": {"atoms": 7, "mean_bader_charge_e": 0.1}}, "upper WSi2": {"W": {"atoms": 7, "mean_bader_charge_e": 0.11}, "Si": {"atoms": 16, "mean_bader_charge_e": -0.05}}}, "net_bader_charge_e_per_nm2": {"F": -5.8}}, "notes": ["The given form has 6 fewer of the conductor's atoms than two perfect faces. That takes diffusion, so a real interface needn't reach it. ", "From the bottom up, the repeat's layers of atoms around the F are 8 Si + 4 W / 6 Si + 3 F + 3 W / 6 Si + 3 W + 2 F / 8 Si + 4 W, with 2.3, 2.2 and 2.2 Å between their mean heights. The plane there that the fewest bonds between the leads' atoms cross has 67% as many as in the lower crystal, counting a bond as fading from 2.69 to 3.0 Å.", "On parting, 3 Si of the leads moved by over 1 Å (up to 2.6), and the work includes whatever that rebuilding gains.", "In r²SCAN, PBEsol, LAK and PBEsol+SOC: a crystal has few channels. "], "structure": {"about": "The relaxed slab. Its first 24 atoms and its next 24 are perfect crystal, which the lower and the upper lead continue.", "cell_A": [[9.0292, 0.0, 0.0], [4.4599, 7.8509, 0.0], [0.0, 0.0, 37.0]], "atoms_A": [["Si", 6.773, 1.314, 8.771], ["Si", 4.488, 5.24, 8.771], ["Si", 2.258, 1.314, 8.771], ["Si", 9.003, 5.24, 8.771], ["Si", 4.486, 2.611, 8.771], ["Si", 11.231, 6.536, 8.771], ["Si", 9.001, 2.611, 8.771], ["Si", 6.716, 6.536, 8.771], ["W", 4.515, 0.0, 8.771], ["W", 2.23, 3.925, 8.771], ["W", 0.0, 0.0, 8.771], ["W", 6.745, 3.925, 8.771], ["Si", 12.375, 7.203, 6.5], ["Si", 5.631, 3.277, 6.5], ["Si", 7.861, 7.203, 6.5], ["Si", 10.145, 3.277, 6.5], ["Si", 5.629, 0.648, 6.5], ["Si", 3.344, 4.574, 6.5], ["Si", 1.114, 0.648, 6.5], ["Si", 7.858, 4.574, 6.5], ["W", 10.117, 5.888, 6.5], ["W", 3.372, 1.963, 6.5], ["W", 5.602, 5.888, 6.5], ["W", 7.887, 1.963, 6.5], ["W", 7.933, 1.963, 24.64], ["W", 5.649, 5.888, 24.64], ["W", 3.419, 1.963, 24.64], ["W", 10.163, 5.888, 24.64], ["Si", 12.422, 7.202, 24.64], ["Si", 5.677, 3.277, 24.64], ["Si", 7.907, 7.202, 24.64], ["Si", 10.192, 3.277, 24.64], ["Si", 5.675, 0.648, 24.64], ["Si", 3.39, 4.574, 24.64], ["Si", 1.16, 0.648, 24.64], ["Si", 7.905, 4.574, 24.64], ["W", 0.047, 0.0, 26.911], ["W", 6.791, 3.925, 26.911], ["W", 4.561, 0.0, 26.911], ["W", 2.277, 3.925, 26.911], ["Si", 4.535, 5.24, 26.911], ["Si", 6.82, 1.314, 26.911], ["Si", 9.049, 5.24, 26.911], ["Si", 2.305, 1.314, 26.911], ["Si", 11.277, 6.536, 26.911], ["Si", 4.533, 2.611, 26.911], ["Si", 6.763, 6.536, 26.911], ["Si", 9.047, 2.611, 26.911], ["Si", 12.38, 7.02, 15.572], ["Si", 5.652, 0.527, 15.608], ["Si", 5.731, 3.438, 15.625], ["Si", 0.92, 0.636, 15.633], ["Si", 8.035, 4.476, 15.551], ["Si", 7.964, 7.118, 15.612], ["W", 5.713, 5.958, 15.608], ["W", 7.748, 1.909, 15.584], ["W", 10.145, 5.853, 15.531], ["Si", 4.436, 2.595, 13.229], ["Si", 11.283, 6.55, 13.307], ["Si", 9.035, 2.623, 13.458], ["Si", 6.727, 6.56, 13.341], ["Si", 6.746, 1.312, 13.32], ["Si", 4.463, 5.22, 13.457], ["Si", 2.295, 1.35, 13.228], ["Si", 8.969, 5.2, 13.304], ["W", 6.698, 3.901, 13.316], ["W", 0.043, 0.027, 13.319], ["W", 11.248, 3.95, 13.225], ["W", 8.987, 7.829, 13.301], ["Si", 5.636, 0.654, 11.033], ["Si", 3.359, 4.585, 11.053], ["Si", 1.117, 0.656, 11.047], ["Si", 7.854, 4.567, 11.052], ["Si", 12.383, 7.202, 11.051], ["Si", 5.621, 3.278, 11.045], ["Si", 7.85, 7.197, 11.036], ["Si", 10.13, 3.271, 11.053], ["W", 7.887, 1.964, 11.035], ["W", 5.602, 5.889, 11.037], ["W", 3.376, 1.956, 10.985], ["W", 10.115, 5.892, 11.051], ["W", 6.885, 3.975, 17.836], ["W", 13.409, 7.793, 17.842], ["W", 9.025, 7.815, 17.887], ["Si", 4.513, 5.184, 17.866], ["Si", 8.948, 2.465, 17.792], ["Si", 9.0, 5.324, 17.833], ["Si", 6.669, 1.348, 17.881], ["Si", 11.286, 6.382, 17.825], ["Si", 6.717, 6.671, 17.879], ["W", 5.632, 5.879, 20.115], ["W", 7.971, 1.983, 20.105], ["W", 10.137, 5.906, 20.135], ["W", 3.434, 1.935, 20.172], ["Si", 5.645, 3.271, 19.989], ["Si", 12.408, 7.181, 20.115], ["Si", 10.226, 3.287, 20.201], ["Si", 7.858, 7.185, 20.119], ["Si", 3.336, 4.523, 19.918], ["Si", 5.706, 0.669, 20.114], ["Si", 7.922, 4.574, 20.106], ["Si", 1.189, 0.676, 19.972], ["W", 0.045, 0.001, 22.38], ["W", 6.791, 3.921, 22.387], ["W", 4.559, 0.0, 22.374], ["W", 2.278, 3.928, 22.413], ["Si", 4.52, 5.223, 22.331], ["Si", 6.817, 1.318, 22.365], ["Si", 9.04, 5.234, 22.384], ["Si", 2.294, 1.307, 22.354], ["Si", 11.288, 6.531, 22.371], ["Si", 4.542, 2.628, 22.352], ["Si", 6.754, 6.54, 22.365], ["Si", 9.058, 2.609, 22.373], ["F", 10.417, 3.128, 17.604], ["F", 4.267, 2.807, 15.851], ["F", 11.181, 4.06, 15.35], ["F", 3.503, 1.747, 18.045], ["F", 2.235, 1.555, 15.782]]}, "run_times": ["r²SCAN relaxation of a bulk crystal, in our DFT code (3 atoms): 20 s on 16 vCPUs (AMD EPYC 9755).", "r²SCAN relaxation of the bulk crystals on their common plane lattice, in our DFT code (3 atoms): 17 s on 16 vCPUs (AMD EPYC 9R45).", "search for the stack's forms with the learned potentials PET-MAD-XS and PET-MAD, 15 runs (119 to 131 atoms): 1,053 to 3,476 s each on 16 vCPUs (AMD EPYC, Intel Xeon).", "r²SCAN relaxation of the stack, in our DFT code, 15 runs (125 to 134 atoms): 262 to 2,439 s each on 16 vCPUs (AMD EPYC, Intel Xeon).", "r²SCAN single point of a strained bulk crystal, in our DFT code (3 atoms): 92 s on 16 vCPUs (Intel Xeon).", "r²SCAN relaxation of the stack, in our DFT code, 8 runs (119 atoms): 16 to 31 s each on one H100.", "r²SCAN single point, in our DFT code, 3 runs (119 atoms): 54 to 59 s each on one H100.", "search for the weakest cut with the learned potentials PET-MAD-XS and PET-MAD, 2 runs (119 atoms): 661 s each on 16 vCPUs (AMD EPYC).", "r²SCAN relaxation of one of the parted halves, in our DFT code, 12 runs (58 to 61 atoms): 13 to 17 s each on one H100.", "r²SCAN single point, in our DFT code, 2 runs (59 to 60 atoms): 534 to 1,091 s each on 16 vCPUs (AMD EPYC).", "PBEsol relaxation of a bulk crystal, in our DFT code (3 atoms): 18 s on 16 vCPUs (AMD EPYC).", "PBEsol single point, in our DFT code, 2 runs (59 to 60 atoms): 215 to 223 s each on 16 vCPUs (AMD EPYC).", "RPBE relaxation of a bulk crystal, in our DFT code (3 atoms): 19 s on 16 vCPUs (AMD EPYC).", "RPBE single point, in our DFT code, 2 runs (59 to 60 atoms): 245 to 286 s each on 16 vCPUs (AMD EPYC).", "PBEsol single point, in our DFT code (119 atoms): 34 s on one H100.", "RPBE single point, in our DFT code (119 atoms): 65 s on one H100.", "r²SCAN transmission in our DFT code, 8 runs (239 to 251 atoms): 104 to 716 s each on one H100.", "PBEsol transmission in our DFT code, 4 runs (239 to 251 atoms): 92 to 617 s each on one H100.", "LAK transmission in our DFT code, 3 runs (239 to 251 atoms): 113 to 618 s each on one H100.", "PBEsol+SOC transmission in our DFT code (239 atoms): 895 s on one H100.", "r²SCAN single point, in our DFT code, 3 runs (131 atoms): 813 to 1,229 s each on 32 vCPUs (AMD EPYC, Intel Xeon).", "PBEsol single point, in our DFT code (131 atoms): 361 s on 32 vCPUs (AMD EPYC).", "RPBE single point, in our DFT code (131 atoms): 1,014 s on 32 vCPUs (AMD EPYC 9755).", "PBEsol single point of a strained bulk crystal, in our DFT code (3 atoms): 20 s on 16 vCPUs (AMD EPYC).", "RPBE single point of a strained bulk crystal, in our DFT code (3 atoms): 21 s on 16 vCPUs (AMD EPYC)."]}